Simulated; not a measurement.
{"fragment": "SiH3SiH2SiH2", "formula": "Si3H7", "covered_by": "Br*, 10 in the cell, or 6.5 a nm²", "face": "NbSi₂(10-12)", "about": "Part of a network of reactions for the thermal atomic layer deposition of NbSi2 on itself. The slab was cut from the crystal at rev-vdW-DF2's lattice (a = 4.810, c = 6.607 Å), and is 7.6 Å thick, with its lowest 52% of atoms held and Si outermost. In rev-vdW-DF2 it had the lowest surface energy, by only 1 to 3%, of 24 endings of 6 low-index faces that aren't polar, each in its smallest cell, at chemical potentials midway between those of the film's equilibria with its two neighbouring solids. In rev-vdW-DF2's tests of this slab with Cl, CO and an adatom, a finer k-mesh than the energies' moved an energy of adsorption by up to 0.006 eV (0.5%), a wider cell (where the site was the same) by 0.01 eV (1.0%), and more held layers by 0.03 eV (2.5%), where the percentages are of those energies' mean size.", "method": "Plane-wave PAW DFT in our DFT code. rev-vdW-DF2 made the structures and vibrations, from starts that learned potentials proposed, and r²SCAN+rVV10, optB88-vdW and RPBE are single points on those structures. optB88-vdW is close kin to rev-vdW-DF2, so their agreement shows little. RPBE has no dispersion, so it binds large fragments too weakly, to the slab and to each other. A star marks what is adsorbed. Energies are electronic, with no zero-point energy unless they say so. PET-MAD ran with D3 dispersion. The slab is Nb27Si60, with its lowest 45 atoms held, in a cell of 1.53 nm² by 27.5 Å, with a dipole correction. Its k-mesh is 2×2 shifted for structures and 3×3 shifted for energies, which are extrapolated from a Gaussian smearing of 0.2 eV. Each energy had a search for lower electronic states. rev-vdW-DF2's also tested for a magnet, and the other methods have spin only where it found one. In a bond or a structure the slab's atoms are marked (s) and the layer's (l), and z is from the slab's highest atom under the layer alone. Atoms count as bonded within 1.22 times the sum of their covalent radii plus 0.1 Å, and hollows of different stacking aren't told apart. Wavenumbers are with the slab held still, so by the reduced mass the stretch of a bond to one of its atoms is too low, by up to about half where that atom is much the lighter. The layer is held still too, so the stretch of a heavy atom's bond to one of its light atoms can be several times too low. The layer's copies are spectators, and whatever the equation names is added to them. Every structure has that same count, which stay whole on the slab but are arranged anew, and its energy is taken against the layer alone, as its own search arranged it, which needn't be the lowest way. What is added can squeeze the spectators into the rest of a small cell, which can cost more than on a wide face at this coverage. Only a metal atom that is added, bare or in a complex, may bond to spectators, and not if one of its ligands is their like. Any other bond to one counts as another species, and so as another step. Whether such a layer would form, or last at a process's temperature, isn't tested here.", "the_layer_alone_in_rev-vdW-DF2": {"copies_by_their_bonds": {"Br to 1 Nb and 1 Si": 6, "Br to 1 Si": 3, "Br to 1 Nb and 2 Si": 1}, "it_rebuilds_the_face": "It moves atoms of the slab by up to about 1.2 Å."}, "known_errors": ["Against 9 binding energies of H, O and small molecules on Ru, Rh and Ir, derived from measurements, the mean absolute error was 0.33 eV (29% of the mean size) in rev-vdW-DF2, 0.49 (43%) in r²SCAN+rVV10, 0.33 (29%) in optB88-vdW and 0.29 (25%) in RPBE. In rev-vdW-DF2, all of them were too strong. RPBE's error is mostly that of NH₃ and two alkanes, which it binds too weakly or not at all. In rev-vdW-DF2, 7 differences between them of over 0.2 eV (0.61 on average) were 25% off, and 100% had the right sign. So rev-vdW-DF2 missed our pass mark (0.2 eV and 25%, with differences under 50% off and 85% right in sign). Trends between faces are barely tested. No measured case had a halogen, a precursor or a large ligand, or was on Mo or a compound.", "That check is of clean faces. Among spectators only two values were checked, water's binding among O on Ru and CO's barrier to burning among O on Rh (with 0.44 of a layer, against the measured 0.5), and the mean absolute error was 0.18 eV (20% of the mean size) in rev-vdW-DF2, 0.33 (37%) in r²SCAN+rVV10, 0.18 (21%) in optB88-vdW and 0.27 (30%) in RPBE. These are too few for a pass.", "A lower arrangement may exist. A fragment that is no step's reactant has seldom had such a start.", "Of 161 random states and tops on covered faces, a search twice as long from another seed found one lower by over 0.1 eV for 29 (18%), by 1.12 eV at most, and only a higher one for 25. It found one for 1 of the 2 that had none.", "In 14 random cases with no spin in the narrower cells, VASP's r²SCAN+rVV10 gave the saddles' heights over their two ends within 0.008 eV of this program's on average (1.0% of their mean size), and 0.04 eV at worst."], "search": "The learned potential PET-MAD relaxed 118 starts, and then 64 changes to the lowest. Some were set aside, as it bonded to a spectator (21 starts); a spectator rose out of contact with the slab (11 starts); it broke up (3 starts); one of the slab's atoms left its site (1 start). Another learned potential relaxed the lowest again. DFT relaxed 4 of the proposed structures.", "reaction": "3 SiH4(g) → SiH3SiH2SiH2* + 2.5 H2(g)", "its_energy_eV": {"covered": {"rev-vdW-DF2": -0.3, "r²SCAN+rVV10": -0.27, "optB88-vdW": -0.24, "RPBE": 1.09, "range": "1.39 eV, 293% of their mean size (0.06 eV without RPBE)", "signs": "differ, but only by RPBE's"}, "clean": {"rev-vdW-DF2": -1.7, "r²SCAN+rVV10": -1.75, "optB88-vdW": -1.41, "RPBE": -0.43}}, "rise_from_the_clean_face_eV": {"rev-vdW-DF2": 1.39, "r²SCAN+rVV10": 1.48, "optB88-vdW": 1.17, "RPBE": 1.52, "range": "0.35 eV, 25% of their mean size (0.31 eV without RPBE)", "signs": "agree"}, "in_rev-vdW-DF2": {"bonded": "Si to 2 Nb and 1 Si; H to 1 Nb (×2)", "bonded_on_the_clean_face": "Si to 1 Nb and 1 Si; H to 1 Nb (×3); Si to 2 Nb and 1 Si", "bonds_to_the_slab_Å": {"Si1–Si(s)": [2.22], "Si1–Nb(s)": [2.82, 2.95], "H2–Nb(s)": [2.03], "H3–Nb(s)": [1.93]}, "own_bonds_Å": {"Si1–H2": 1.59, "Si1–H3": 1.6, "Si1–Si4": 2.36, "Si4–H5": 1.49, "Si4–H6": 1.49, "Si4–Si7": 2.36, "Si7–H8": 1.49, "Si7–H9": 1.49, "Si7–H10": 1.49}, "bader_charge_e": "not given, as its basins were doubtful", "work_function_eV": {"the_layer_alone": 4.99, "with_it": 4.9}, "wavenumbers_cm-1": "45 73 91 103 145 192 205 283 376 407 428 469 496 505 592 652 676 833 887 914 920 1065 1326 1493 1539 2143 2149 2167 2176 2180", "to_the_nearest_spectators_Å": ["H10–Br(l) 3.09", "Si1–Br(l) 3.39", "Si7–Br(l) 3.56"], "structure_Å": "Si1 0.00 0.00 0.67; H2 -0.52 1.37 0.03; H3 1.57 0.09 0.33; Si4 -0.12 -0.03 3.02; H5 -0.06 1.36 3.54; H6 -1.44 -0.64 3.35; Si7 1.66 -1.22 4.01; H8 1.92 -0.55 5.32; H9 1.30 -2.65 4.25; H10 2.90 -1.15 3.18; Nb(s) -1.23 0.98 -1.83; Nb(s) 1.70 -0.27 -1.56; Si(s) -0.69 -1.48 -0.84; Br(l) 5.03 0.15 1.34; Br(l) 2.19 2.42 1.59; Br(l) 1.92 -3.58 1.35"}, "doubts": ["Some of these results are doubtful; see the notes after them."], "notes_on_the_results": {"doubts": ["SiH3SiH2SiH2*, with the layer, moves an atom of the slab by about 1.25 Å, so it doesn't simply lie on the face as that was cut.", "In rev-vdW-DF2 1 of 4 starts of SiH3SiH2SiH2* didn't stay as they were. The lowest of those became SiH3SiH2SiH* + H*, 0.11 eV below the given state, which may be short-lived.", "In rev-vdW-DF2 2 of 6 starts of SiH3SiH2SiH2* on the clean face didn't stay as they were. The lowest of those became SiH2SiH2* + SiH3*, 0.62 eV below the given state, which may be short-lived."]}, "run_times": ["a search for a fragment's layers with the learned potential PET-MAD (109 atoms): 3,248 s on 16 vCPUs (AMD EPYC).", "anneals by molecular dynamics, and relaxations with a learned potential, and not DFT (97 atoms): 101 s on one shared H100.", "relaxations with a learned potential, and not DFT, 2 runs (97 to 107 atoms): 2 s each on one shared H100.", "rev-vdW-DF2 relaxation of a slab in our DFT code, 9 runs (97 to 107 atoms): 84 to 287 s each on 16 vCPUs (AMD EPYC, Intel Xeon).", "rev-vdW-DF2 single point on a slab in our DFT code, with a search for lower electronic states, 4 runs (97 to 107 atoms): 22 to 611 s each on 16 vCPUs (AMD EPYC, Intel Xeon).", "a search for a fragment's poses with the learned potential PET-MAD (97 atoms): 736 s on 16 vCPUs (AMD EPYC).", "a search for a fragment's poses among spectators with the learned potential PET-MAD (107 atoms): 558 s on 16 vCPUs (AMD EPYC).", "r²SCAN+rVV10 single point on a slab in our DFT code, with a search for lower electronic states, 2 runs (97 to 107 atoms): 157 to 474 s each on 16 vCPUs (AMD EPYC, Intel Xeon).", "optB88-vdW single point on a slab in our DFT code, with a search for lower electronic states, 2 runs (97 to 107 atoms): 45 to 58 s each on 16 vCPUs (AMD EPYC).", "RPBE single point on a slab in our DFT code, with a search for lower electronic states, 2 runs (97 to 107 atoms): 41 to 53 s each on 16 vCPUs (AMD EPYC, Intel Xeon).", "rev-vdW-DF2 force constants of an adsorbate by finite differences in our DFT code, 2 runs (107 atoms): 396 to 460 s each on 16 vCPUs (AMD EPYC)."]}